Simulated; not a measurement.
{"formula": "MgNb4O10", "space_group": "P1", "property": "infrared spectrum", "method": {"name": "r²SCAN, from the harmonic vibrations at Γ and the Born charges", "program": "dft", "known_error": "In our tests of r²SCAN on 200 measured infrared and Raman lines of 41 crystals, half of the frequencies were within 1.6% and nine in ten within 7%, soft ones worst, but no intensity was compared with a measurement."}, "notes": ["By symmetry, the optical modes are 42A, seen in both Raman and infrared spectra.", "Only a few kinds of bond are examined in naming a mode's motion, so it may also stretch others.", "The lines are at their harmonic, transverse frequencies. Stability away from Γ wasn't calculated. Intensities are areas, averaged over directions and for a mole of the formula as it's written. A relative one has the largest as 100. Only the main shares of the kinetic energy are given."], "caution": "Some of these results are doubtful; see the notes after them.", "values": {"infrared_active_lines": 42, "strongest_line_cm-1": 552, "its_intensity_km_per_mol": 2711, "total_intensity_km_per_mol": 26696, "highest_polar_longitudinal_frequency_cm-1": 875, "lines": [{"frequency_cm-1": 134, "symmetry": "A", "relative_intensity": 2, "raman_active": true, "kinetic_energy": "Nb 83%"}, {"frequency_cm-1": 145, "symmetry": "A", "relative_intensity": 8, "raman_active": true, "kinetic_energy": "Nb 64%, O 26%"}, {"frequency_cm-1": 153, "symmetry": "A", "relative_intensity": 6, "raman_active": true, "kinetic_energy": "Nb 75%, O 22%"}, {"frequency_cm-1": 182, "symmetry": "A", "relative_intensity": 8, "raman_active": true, "kinetic_energy": "Nb 52%, O 40%"}, {"frequency_cm-1": 191, "symmetry": "A", "relative_intensity": 3, "raman_active": true, "kinetic_energy": "O 64%, Nb 33%"}, {"frequency_cm-1": 199, "symmetry": "A", "relative_intensity": 2, "raman_active": true, "kinetic_energy": "Nb 66%, O 27%"}, {"frequency_cm-1": 215, "symmetry": "A", "relative_intensity": 2, "raman_active": true, "kinetic_energy": "Nb 65%, O 26%"}, {"frequency_cm-1": 222, "symmetry": "A", "relative_intensity": 20, "raman_active": true, "kinetic_energy": "O 53%, Nb 47%"}, {"frequency_cm-1": 235, "symmetry": "A", "relative_intensity": 38, "raman_active": true, "kinetic_energy": "O 68%, Nb 21%"}, {"frequency_cm-1": 247, "symmetry": "A", "relative_intensity": 4, "raman_active": true, "kinetic_energy": "O 67%, Nb 19%"}, {"frequency_cm-1": 254, "symmetry": "A", "relative_intensity": 74, "raman_active": true, "kinetic_energy": "O 65%, Nb 32%"}, {"frequency_cm-1": 262, "symmetry": "A", "relative_intensity": 32, "raman_active": true, "kinetic_energy": "O 57%, Nb 34%"}, {"frequency_cm-1": 271, "symmetry": "A", "relative_intensity": 8, "raman_active": true, "kinetic_energy": "O 79%, Nb 18%"}, {"frequency_cm-1": 273, "symmetry": "A", "relative_intensity": 38, "raman_active": true, "kinetic_energy": "O 78%, Nb 20%"}, {"frequency_cm-1": 293, "symmetry": "A", "relative_intensity": 26, "raman_active": true, "kinetic_energy": "O 85%"}, {"frequency_cm-1": 295, "symmetry": "A", "relative_intensity": 4, "raman_active": true, "kinetic_energy": "O 51%, Nb 38%"}, {"frequency_cm-1": 312, "symmetry": "A", "relative_intensity": 12, "raman_active": true, "kinetic_energy": "O 75%, Nb 18%"}, {"frequency_cm-1": 321, "symmetry": "A", "relative_intensity": 18, "raman_active": true, "kinetic_energy": "O 66%, Nb 21%"}, {"frequency_cm-1": 347, "symmetry": "A", "relative_intensity": 14, "raman_active": true, "kinetic_energy": "O 41%, Nb 41%, Mg 18%"}, {"frequency_cm-1": 352, "symmetry": "A", "relative_intensity": 17, "raman_active": true, "kinetic_energy": "O 58%, Nb 40%"}, {"frequency_cm-1": 359, "symmetry": "A", "relative_intensity": 4, "raman_active": true, "kinetic_energy": "O 77%, Nb 17%"}, {"frequency_cm-1": 363, "symmetry": "A", "relative_intensity": 10, "raman_active": true, "kinetic_energy": "O 56%, Nb 28%, Mg 16%"}, {"frequency_cm-1": 385, "symmetry": "A", "relative_intensity": 18, "raman_active": true, "kinetic_energy": "O 83%"}, {"frequency_cm-1": 393, "symmetry": "A", "relative_intensity": 4, "raman_active": true, "kinetic_energy": "O 65%, Nb 20%, Mg 15%"}, {"frequency_cm-1": 415, "symmetry": "A", "relative_intensity": 15, "raman_active": true, "kinetic_energy": "O 69%, Nb 15%, Mg 15%"}, {"frequency_cm-1": 429, "symmetry": "A", "relative_intensity": 10, "raman_active": true, "kinetic_energy": "O 74%, Nb 19%"}, {"frequency_cm-1": 439, "symmetry": "A", "relative_intensity": 13, "raman_active": true, "kinetic_energy": "O 92%"}, {"frequency_cm-1": 442, "symmetry": "A", "relative_intensity": 5, "raman_active": true, "kinetic_energy": "O 93%", "motion": "stretches Nb–O"}, {"frequency_cm-1": 453, "symmetry": "A", "relative_intensity": 11, "raman_active": true, "kinetic_energy": "O 88%"}, {"frequency_cm-1": 462, "symmetry": "A", "relative_intensity": 44, "raman_active": true, "kinetic_energy": "O 84%"}, {"frequency_cm-1": 467, "symmetry": "A", "relative_intensity": 15, "raman_active": true, "kinetic_energy": "O 57%, Mg 35%"}, {"frequency_cm-1": 499, "symmetry": "A", "relative_intensity": 82, "raman_active": true, "kinetic_energy": "O 92%", "motion": "stretches Nb–O"}, {"frequency_cm-1": 520, "symmetry": "A", "relative_intensity": 28, "raman_active": true, "kinetic_energy": "O 81%"}, {"frequency_cm-1": 552, "symmetry": "A", "relative_intensity": 100, "raman_active": true, "kinetic_energy": "O 95%", "motion": "stretches Nb–O"}, {"frequency_cm-1": 586, "symmetry": "A", "relative_intensity": 72, "raman_active": true, "kinetic_energy": "O 95%", "motion": "stretches Nb–O"}, {"frequency_cm-1": 597, "symmetry": "A", "relative_intensity": 33, "raman_active": true, "kinetic_energy": "O 94%", "motion": "stretches Nb–O"}, {"frequency_cm-1": 618, "symmetry": "A", "relative_intensity": 90, "raman_active": true, "kinetic_energy": "O 92%", "motion": "stretches Nb–O"}, {"frequency_cm-1": 640, "symmetry": "A", "relative_intensity": 28, "raman_active": true, "kinetic_energy": "O 90%", "motion": "stretches Nb–O"}, {"frequency_cm-1": 661, "symmetry": "A", "relative_intensity": 5, "raman_active": true, "kinetic_energy": "O 87%", "motion": "stretches Nb–O"}, {"frequency_cm-1": 715, "symmetry": "A", "relative_intensity": 49, "raman_active": true, "kinetic_energy": "O 90%", "motion": "stretches Nb–O"}, {"frequency_cm-1": 800, "symmetry": "A", "relative_intensity": 9, "raman_active": true, "kinetic_energy": "O 98%", "motion": "stretches Nb–O"}, {"frequency_cm-1": 839, "symmetry": "A", "relative_intensity": 6, "raman_active": true, "kinetic_energy": "O 97%", "motion": "stretches Nb–O"}]}, "structure": {"cell": {"a": 5.039, "b": 5.611, "c": 6.912, "alpha": 76.69, "beta": 69.39, "gamma": 89.98}, "sites": [["Mg", "1a", 0, 0, 0], ["Nb", "1a", 0.1622, 0.4451, 0.622], ["Nb", "1a", 0.3569, 0.8457, 0.2815], ["Nb", "1a", 0.6344, 0.9206, 0.6842], ["Nb", "1a", 0.8945, 0.3805, 0.2152], ["O", "1a", 0.0092, 0.7988, 0.5482], ["O", "1a", 0.1009, 0.6856, 0.152], ["O", "1a", 0.1836, 0.1492, 0.1722], ["O", "1a", 0.3173, 0.1258, 0.7225], ["O", "1a", 0.4191, 0.6434, 0.7139], ["O", "1a", 0.5061, 0.4953, 0.3418], ["O", "1a", 0.6364, 0.0183, 0.3372], ["O", "1a", 0.6566, 0.893, 0.9549], ["O", "1a", 0.8968, 0.2857, 0.5336], ["O", "1a", 0.8963, 0.3755, 0.9439]], "relaxed_in": "r²SCAN", "starting_structure": "a calculated one from the Materials Project"}, "ground_state": {"method": "r²SCAN", "program": "dft", "energy_above_hull_meV_per_atom": 73, "magnetic_order": "none"}, "notes_on_the_results": {"notes": ["The second strongest line, at 618 cm⁻¹, is 90% as strong as the strongest, so a small error could make them change places.", "The Born charges, as means over directions and each element's atoms, are 2.31 for Mg, 6.11 for Nb and −2.68 for O. A line's dipole needn't follow from the mean Born charges, since their principal values run from 3.20 to 8.61 for Nb and from −6.44 to −0.53 for O.", "The remaining notes are on the crystal's structure and ground state.", "Learned potentials relaxed some other structures of this formula and put them higher, and DFT didn't calculate them, so one may still be lower.", "At its size, the gap in r²SCAN is typically 20 to 40% too narrow, by our tests, and can be under half the real one."]}, "run_times": {"this_property": ["r²SCAN DFPT Γ-point phonons, permittivity and Born charges with their ground state (15 atoms, 240 k-points, further k-points of its own for the field's response): 3.5 min on 16 vCPUs (AMD EPYC)."]}}